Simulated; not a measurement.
{"formula": "ReTe2", "space_group": "P-1", "property": "relaxed structure and formation energy", "method": {"name": "r²SCAN+rVV10", "program": "our DFT code", "known_error": "On layered crystals in our tests, it missed measured formation enthalpies by 0.08 eV per atom and volumes by 1.9% on average. Its competing phases and elements may have used any of our builds. Put on one zero, their energies agreed within 0.13 meV per atom in nine of ten, but about one magnetic run in fifty ended in another state."}, "notes": ["The values with spin–orbit coupling rest on a further run, with no atom moved. All the others leave it out. In our tests on six compounds, our DFT code and VASP differed by 0.01 eV per atom on average in the coupling's effect on the formation energy.", "The hull is built from a list of measured and predicted phases of these elements, in the same method. Most of those were relaxed by a learned potential and then loosely by DFT, which in a few left the potential's cell as it was.", "In our tests the cohesive energies of 22 transition metals missed by 0.4 eV per atom on average, and a compound carries its elements' errors in proportion.", "A label such as Re1 counts that element's sites, in the structure's order.", "The formation energy is relative to hcp Re and trigonal Te.", "Our list of phases has no other structure of this formula, so none was compared.", "Without spin–orbit coupling, a narrow gap in r²SCAN+rVV10 of a compound of Sb, Te, Hg or Tl can be too wide as well as too narrow."], "caution": "Some of these results are doubtful; see the notes after them.", "structure": {"cell": {"a": 7.047, "b": 7.173, "c": 7.476, "alpha": 71.29, "beta": 76.75, "gamma": 60.98}, "sites": [["Re", "2i", 0.0109, 0.2981, 0.0035], ["Re", "2i", 0.4241, 0.3204, 0.0112], ["Te", "2i", 0.1128, 0.359, 0.2929], ["Te", "2i", 0.1659, 0.85, 0.185], ["Te", "2i", 0.3411, 0.6799, 0.7449], ["Te", "2i", 0.3784, 0.1228, 0.7865]], "relaxed_in": "r²SCAN+rVV10", "before_relaxation": {"source": "a calculated one from the Materials Project", "space_group": "P-1", "cell": {"a": 7.1, "b": 7.25, "c": 7.751, "alpha": 73.92, "beta": 76.1, "gamma": 61.1}, "sites": [["Re", "2i", 0.0108, 0.298, 0.0036], ["Re", "2i", 0.4235, 0.3214, 0.0109], ["Te", "2i", 0.0992, 0.38, 0.2826], ["Te", "2i", 0.1572, 0.8633, 0.1783], ["Te", "2i", 0.3531, 0.6617, 0.7531], ["Te", "2i", 0.3881, 0.1071, 0.7942]]}}, "values": {"formation_energy_eV_per_atom": -0.106, "energy_above_hull_meV_per_atom": 60, "cohesive_energy_eV_per_atom": 4.44, "band_gap_eV": 0.53, "gap_is_direct": false, "least_direct_gap_eV": 0.9, "density_g_per_cm3": 9.4, "volume_Å3_per_atom": 25.98, "magnetic_order": "none", "formation_energy_with_spin_orbit_eV_per_atom": -0.071, "band_gap_with_spin_orbit_eV": 0.48, "least_direct_gap_with_spin_orbit_eV": 0.85, "dimensions_of_bonding": 2, "is_polar": false, "nearest_neighbours_Å": {"Re–Te": 2.59}, "neighbours": {"Re1": "6 Te at 2.65 to 2.80 Å and 3 Re (1 at 2.81, 1 at 2.95 and 1 at 3.01 Å) [ReTe₆ octahedron, angles 77 to 116°]", "Re2": "6 Te at 2.59 to 2.81 Å and 3 Re (1 at 2.95, 1 at 3.01 and 1 at 3.18 Å) [ReTe₆ octahedron, angles 76 to 113°]", "Te1": "3 Re (1 at 2.64 and 2 at 2.65 Å)", "Te2": "3 Re (1 at 2.78, 1 at 2.79 and 1 at 2.80 Å)", "Te3": "3 Re (1 at 2.59, 1 at 2.72 and 1 at 2.73 Å)", "Te4": "3 Re (2 at 2.67 and 1 at 2.81 Å)"}, "lowest_mixture_of_other_formulas": [{"formula": "Re2Te5", "space_group": "Pbca", "share_of_atoms": 0.933, "formation_energy_eV_per_atom": -0.178}, {"formula": "Re", "share_of_atoms": 0.067}], "energy_above_that_mixture_meV_per_atom": 60}, "measured": ["Measured on ReTe2 (orthorhombic, Pbca): density 9.712 g/cm³ (X-ray density).", "Measured on ReTe2 (orthorhombic, Pbca): density 9.712 g/cm³ (calculated from lattice constants)."], "notes_on_the_results": {"notes": ["DFT reaches this structure both by itself and after a learned potential has taken the relaxation's first steps. No distortion of lower symmetry was looked for, except any that an order of spins or orbitals brings, so the crystal may be unstable against one.", "With a gap as narrow as this crystal's, r²SCAN+rVV10 can put the wrong valley lowest, as it does in Ge.", "Through its 6 Te, each Re shares edges with 6 Re.", "The strongest bonds, judged by their lengths, form layers, and the shortest contact between those is Te–Te at 3.85 Å.", "No moments survive from a start with parallel spins.", "The band gap is indirect, from a point near k = (0.3, 0.17, 0.13) to a point near k = (−0.27, 0.4, 0.16). The least direct gap lies at a point near k = (0.35, 0.19, 0.17). Here k is in the reciprocal axes of the conventional cell."]}, "run_times": {"relaxation_and_ground_state": ["The learned potential PET-MAD, first guess at the structure, which DFT may not use (12 atoms): 11 s on 4 vCPUs (AMD EPYC).", "Our DFT code, r²SCAN+rVV10 single point, 5 runs (12 atoms): from 8 s (48 k-points) to 63 s (192 k-points) on 4 vCPUs, summing to 2.4 min.", "Our DFT code, r²SCAN+rVV10 relaxation, 3 runs (12 atoms): from 25 s (48 k-points, 6 steps) to 52 s (36 k-points, 7 steps) on 4 vCPUs, summing to 2.0 min.", "Our DFT code, r²SCAN+rVV10 relaxation, 2 runs (12 atoms, 2 steps): 3 s (140 k-points) and 3 s (4×4×4 k-mesh) on one H100 GPU.", "Our DFT code, r²SCAN+rVV10 single point with band energies, 3 runs (12 atoms, 100 k-points): from 25 s (bands at 75 k-points) to 30 s (bands at 45 k-points) on 16 vCPUs, summing to 82 s.", "Our DFT code, r²SCAN+rVV10+SOC single point with band energies (12 atoms, 48 k-points, bands at 17 k-points): 3 s on one H100 GPU.", "Together these used 40 vCPU-minutes and 9 s of an H100."]}}